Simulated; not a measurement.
{"film": "amorphous In–Ga–Zn oxide (In:Ga:Zn = 2:3:1)", "defect": "an oxygen vacancy", "method": "Plane-wave PAW DFT in VASP 6.6.1, with the potentials In_d, Ga_d_GW, Zn, O and H, at 450 eV, in a periodic amorphous cell of about 72 metal atoms, made self-consistent at the one k-point (¼, ¼, ¼). Each run begins with a rough one in PBEsol, which in a charged cell gives a BRMIX warning, as it starts from neutral atoms. Every run is a single point at a structure that r²SCAN relaxed in our DFT code, in a cell that a learned potential had quenched. A defect's structure is a minimum from a search about one site. It needn't be the lowest there, nor its charge the stable one. The cell has one defect for about 100 O, and a uniform background cancels any charge. Its O are matched to the perfect film's by the least movement, which also names any vacant site, and a distance from the defect is from the nearest of that site and its H. The O K edge is the absorption of X-rays by one O's 1s electron, in the dipole approximation, as the mean of three polarisations. The cell is made self-consistent, without spin, with a whole 1s electron or half of one taken from that O and from the cell, in the meta-GGA r²SCAN or LAK. With that density held, the empty levels are found at four special k-points. A line's energy is its level, plus the cost in total energy of the whole hole in the same functional, plus one constant for each method, which puts crystalline ZnO's highest peak at 537.6 eV, the median of seven published spectra, which span 1.1 eV. Lines are Gaussians, 1 eV wide at half height, and there are no vibrations or excitations of a second electron. Everything is for 528 to 548 eV. The edge is where the cross-section first reaches 0.25 Mb, the mean energy is weighted by it, and a peak is a maximum that stands out by 3% of the highest. An initial-state shift is the depth of r²SCAN's 1s level with no hole, less the mean in the perfect cell. For that, the levels of the half of the atoms that lie furthest from the defect are aligned with the perfect cell's. The O is the hydroxyl's, or at a vacancy the one within 4 Å whose level the vacancy changes most, up or down. It's compared with the O at the same site of the perfect film. A film's spectrum would be the mean over all its O. The initial-state shifts aren't corrected for the charged defect's periodic images or background. In, Ga and Zn count as bonded to O within 2.65, 2.35 and 2.5 Å, and to H within 2.45, 2.2 and 2.25, and H to O within 1.3.", "film's_making": "The film is modelled by 8 cubic, periodic and stoichiometric cells of 174 atoms, with no surface and no hydrogen of their own. A learned potential cooled each from a melt, at 10 K/ps from 1,900 to 700 K, at no pressure. r²SCAN relaxed the cells to zero pressure, though a cube keeps a shear stress of about 1 GPa, and aged them: it put a vacancy (neutral, and +2) or a proton at each O, or a hydride beside each metal atom, relaxed, undid that and relaxed again, and kept any form that was over 0.04 eV lower with no O–O or metal–metal bond. A wider search can still find lower ones. A sputtered or ALD film isn't made so, and its structure may differ.", "known_errors": "At three sites in r²SCAN with a whole hole, a 3×3×3 mesh in place of the four k-points changed the cross-section by 1% on average, and moved the edge and peaks by at most 0.1 eV, though a faint peak can come or go. No larger cell was tried, and no second code has repeated a spectrum.", "lab_check": "Six measured peaks of crystalline β-Ga₂O₃, In₂O₃ and Mg(OH)₂ were compared with our nearest ones. On the scale that we had fixed beforehand, from the highest peaks of ZnO and MgO, r²SCAN's with a whole hole were 1.0 eV off on average, or 30% of the peaks' spacing, which misses our bar of 15%. That matched different peaks of MgO, so after seeing the spectra we set the scale here on ZnO alone. On it the miss is 0.5 eV (15%) with a whole hole in either functional, which is no fresh test. Half a hole does as well on the oxides, but gives no separate first peak in the hydroxide. The heights weren't checked, and we found no measured spectrum of a film like these or of a defect.", "series": "O K edges: oxygen vacancies in amorphous In–Ga–Zn oxide (In:Ga:Zn = 2:3:1)", "cell": {"name": "cell 3, site 127, from a later search", "atoms_with_no_defect": "In24 Ga36 Zn12 O102", "side_Å": 12.95, "film's_density_g/cm³": 5.81}, "charge": "+2", "metals_about_the_vacant_site_in_the_perfect_film": "InGa2", "atoms_within_4_Å_of_the_defect_or_described_below,_by_their_numbers_in_this_cell,_xyz_in_Å": "the vacant site: 0.00 0.00 0.00; O 83: -1.75 0.87 0.66; O 143: 0.28 -1.74 -1.33; O 158: 1.06 1.91 -0.63; Ga 46: -0.81 2.11 -0.26; Ga 44: 1.40 -0.44 -1.90; In 12: -0.83 -2.42 0.33; O 92: 2.72 -0.25 -0.57; Zn 67: 2.21 -1.32 1.10; O 119: 0.69 -2.36 1.78; Ga 37: 2.66 1.44 0.41; O 126: 2.37 0.44 1.95; Ga 57: -1.87 0.58 2.49; O 171: 0.63 0.84 -3.00; O 135: -1.59 2.14 -1.89; O 150: -1.80 -1.30 2.39; O 172: -2.77 -1.92 -0.27; O 93: -0.36 1.50 3.08; In 7: -3.47 0.38 -0.47; O 85: -2.65 -0.21 -2.41; Ga 26: -1.28 0.62 -3.29; Ga 27: 1.39 0.84 3.42; Ga 50: 1.47 2.52 -2.45; O 128: -0.63 3.82 0.34", "about_this_form": ["The film doesn't go back once this defect is undone, so its changes include a lasting rearrangement."], "O": "atom 83", "is": "the most changed O within 4 Å", "neighbours_(and_how_many_O_each_metal_has)": "Ga at 1.81 Å (4 O), Ga at 1.86 Å (4 O), In at 2.12 Å (6 O)", "from_the_defect_Å": 2.06, "in_the_perfect_film": "Ga at 1.83 Å (4 O), Ga at 1.87 Å (5 O), In at 2.06 Å (6 O)", "moved_from_there_Å": 0.64, "initial-state_shift_in_r²SCAN_eV": 0.45, "of_which_the_change_from_the_perfect_film_eV": 0.72, "absorption_in_the_perfect_film": {"cross-section_in_Mb_at_every_0.5_eV_from_528_eV": {"r²SCAN, whole hole": "0.00 0.00 0.00 0.00 0.00 0.00 0.01 0.04 0.11 0.23 0.40 0.66 0.93 1.01 0.99 0.84 0.61 0.58 0.72 0.85 0.93 0.92 0.89 0.72 0.63 0.70 0.72 0.60 0.46 0.38 0.35 0.35 0.33 0.33 0.35 0.37 0.39 0.38 0.36 0.36 0.34", "r²SCAN, half a hole": "0.00 0.00 0.00 0.00 0.00 0.01 0.03 0.07 0.13 0.21 0.33 0.54 0.77 0.94 1.03 0.85 0.64 0.65 0.73 0.86 1.04 1.17 1.06 0.84 0.81 0.90 0.97 0.86 0.65 0.53 0.49 0.44 0.41 0.42 0.45 0.46 0.43 0.41 0.40 0.39 0.39", "LAK, whole hole": "0.00 0.00 0.00 0.00 0.00 0.00 0.02 0.05 0.11 0.23 0.39 0.65 0.92 1.00 0.97 0.79 0.57 0.59 0.72 0.83 0.88 0.88 0.85 0.69 0.60 0.66 0.68 0.58 0.45 0.37 0.34 0.35 0.33 0.32 0.35 0.37 0.38 0.37 0.36 0.35 0.34"}, "peaks_in_eV_(and_Mb)": {"r²SCAN, whole hole": "534.5 (1.01), 538.1 (0.93), 540.8 (0.73), 546.0 (0.39)", "r²SCAN, half a hole": "534.9 (1.03), 538.5 (1.17), 541.0 (0.97), 545.4 (0.46)", "LAK, whole hole": "534.5 (1.00), 538.0 (0.88), 540.8 (0.69), 546.0 (0.38)"}, "edge_eV": {"r²SCAN, whole hole": 532.57, "r²SCAN, half a hole": 532.71, "LAK, whole hole": 532.57}, "mean_energy_eV": {"r²SCAN, whole hole": 538.98, "r²SCAN, half a hole": 539.36, "LAK, whole hole": 538.98}}, "absorption_with_the_defect": {"cross-section_in_Mb_at_every_0.5_eV_from_528_eV": {"r²SCAN, whole hole": "0.00 0.00 0.00 0.00 0.00 0.00 0.00 0.01 0.04 0.12 0.29 0.66 1.17 1.46 1.26 1.01 0.92 0.80 0.64 0.58 0.61 0.59 0.56 0.60 0.65 0.60 0.54 0.51 0.47 0.43 0.38 0.38 0.41 0.41 0.39 0.40 0.40 0.36 0.32 0.32 0.34", "r²SCAN, half a hole": "0.00 0.00 0.00 0.00 0.00 0.00 0.01 0.03 0.06 0.13 0.26 0.49 0.82 1.11 1.25 1.31 1.19 0.99 0.85 0.78 0.77 0.72 0.69 0.73 0.77 0.74 0.72 0.69 0.62 0.52 0.46 0.48 0.50 0.49 0.49 0.50 0.46 0.40 0.37 0.37 0.35", "LAK, whole hole": "0.00 0.00 0.00 0.00 0.00 0.00 0.00 0.01 0.05 0.12 0.31 0.70 1.19 1.45 1.25 0.99 0.88 0.74 0.60 0.55 0.59 0.56 0.52 0.56 0.61 0.58 0.53 0.49 0.45 0.40 0.37 0.37 0.40 0.40 0.39 0.40 0.39 0.35 0.31 0.32 0.33"}, "peaks_in_eV_(and_Mb)": {"r²SCAN, whole hole": "534.5 (1.46), 540.0 (0.65), 544.2 (0.42)", "r²SCAN, half a hole": "535.5 (1.31), 540.0 (0.77), 543.9 (0.50)", "LAK, whole hole": "534.5 (1.45), 540.1 (0.61)"}, "edge_eV": {"r²SCAN, whole hole": 532.92, "r²SCAN, half a hole": 532.96, "LAK, whole hole": 532.88}, "mean_energy_eV": {"r²SCAN, whole hole": 538.82, "r²SCAN, half a hole": 539.19, "LAK, whole hole": 538.78}}, "change_from_the_perfect_film_eV": {"edge": {"r²SCAN, whole hole": 0.35, "r²SCAN, half a hole": 0.24, "LAK, whole hole": 0.31}, "mean energy": {"r²SCAN, whole hole": -0.16, "r²SCAN, half a hole": -0.18, "LAK, whole hole": -0.2}}, "run_times": ["r²SCAN ground state, with core levels and field gradients, in VASP, 2 runs (173 to 174 atoms): 784 to 834 s each on 16 vCPUs (AMD EPYC).", "r²SCAN single point with a core hole, and its absorption at that density, in VASP, 2 runs (173 to 174 atoms): 1,949 to 2,409 s each on 16 vCPUs (AMD EPYC).", "r²SCAN single point with half a core hole, and its absorption at that density, in VASP, 2 runs (173 to 174 atoms): 2,334 to 3,123 s each on 16 vCPUs (AMD EPYC).", "LAK single point with a core hole, and its absorption at that density, in VASP, 2 runs (173 to 174 atoms): 2,399 to 2,859 s each on 16 vCPUs (AMD EPYC).", "LAK ground state, with core levels and field gradients, in VASP, 2 runs (173 to 174 atoms): 747 to 1,304 s each on 16 vCPUs (AMD EPYC)."]}